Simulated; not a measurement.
{"formula": "Na2WO4", "space_group": "Fd-3m", "property": "band gap under pressure", "method": {"name": "r²SCAN, from cells of slightly less and more volume with the shape and atoms relaxed, at 0 K", "program": "dft", "known_error": "In our tests of r²SCAN on nine mostly stiff crystals without moments, the gap's dE/d ln V was on average 1.0 eV from the measured one and its dE/dP 7 meV per GPa, though a soft crystal's error per GPa can be many times that."}, "notes": ["The slopes leave out spin–orbit coupling, which can change them.", "The remaining notes are on the crystal's structure and ground state.", "In a wide-gap oxide of Ti, V, Nb, Ta, Mo or W, the gap in r²SCAN is typically 0 to 15% below the measured edge of absorption, by our tests."], "caution": "The crystal's structure or ground state is in some doubt; see the notes after the results.", "structure": {"origin_choice": 2, "cell": {"a": 9.089}, "sites": [["Na", "16c", 0, 0, 0], ["W", "8b", 0.375, 0.375, 0.375], ["O", "32e", 0.2617, 0.2617, 0.2617]], "relaxed_in": "r²SCAN", "starting_structure": "a measured one from the Crystallography Open Database"}, "values": {"gap_slope_with_pressure_meV_per_GPa": 16.9, "gap_slope_with_log_volume_eV": -1.02, "least_direct_gap_slope_with_log_volume_eV": -1.06, "hydrostatic_bulk_modulus_GPa": 60.3}, "ground_state": {"method": "r²SCAN", "program": "dft", "energy_above_hull_meV_per_atom": 0, "band_gap_eV": 5.71, "band_gap_with_spin_orbit_eV": 5.68, "magnetic_order": "none"}, "notes_on_the_results": {"notes": ["With 2% less and more volume (steps of 0.02 in ln V), and the shape and atoms relaxed, the pressure changes by +1.28 and −1.13 GPa, which is a bulk modulus of 60.3 GPa.", "The r²SCAN gap changes by +21 meV when squeezed and by −19 meV when stretched, so dE/d ln V is −1.02 eV and dE/dP is 16.9 meV per GPa.", "The least direct gap changes by +22 meV when squeezed and by −20 meV when stretched, so its dE/d ln V is −1.06 eV and its dE/dP is 17.6 meV per GPa.", "The remaining notes are on the crystal's structure and ground state.", "Learned potentials relaxed some other structures of this formula and put them higher, and DFT didn't calculate them, so one may still be lower."]}, "run_times": {"this_property": ["r²SCAN relaxation in a fixed cell, 3 runs (14 atoms, 6×6×6 k-mesh): from 15 s (1 step) to 24 s (4 steps) on 4 vCPUs (AMD EPYC), summing to 54 s.", "r²SCAN single point with band energies, 3 runs (14 atoms, 4×4×4 k-mesh, bands at 24 k-points): 7 to 11 s each on 4 vCPUs (AMD EPYC), summing to 25 s.", "Together these used 5.3 vCPU-minutes."]}}